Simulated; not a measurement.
{"material": "amorphous SiO₂/largely crystalline HfO₂ with an oxide layer of 75% In and 25% Ca", "family": "dipole layers between amorphous silica and largely crystalline hafnia", "design": {"dopant": "Ca", "codopant": "In", "share": 75}, "added_cations_1e14_per_cm2": {"Ca": 1.81, "In": 5.44}, "method": "Learned potentials made this structure. NEP89 quenched the two films, and PET-MAD relaxed them, and then, with every mass set to 25 u, melted the middle of the stack at 5000 K, held it at 3200 K for 4.5 ps, cooled it to 1400 K in 9 ps and then to 100 K, and relaxed it. r²SCAN at 500 eV (PAW, Γ point, dipole correction) then relaxed it for up to 12 steps, towards 0.12 eV/Å. Atoms tagged 0 stayed where the potentials put them, and those tagged 2 moved as one body. The undoped stacks' and crystalline oxides' values were calculated beforehand in the DFT code, with the same PAW files. A threshold shift is the vacuum step of a blank, which is the same stack with a layer of HfO₂, less this stack's.", "check_against_measurements": "This method missed its check: for six elements, differences between mean shifts were 0.32 V off, where 0.25 was allowed and predicting no change gives 0.44. That supports a large change's direction, and not its size. The other quantities are unchecked. No measured shift was compared for Ca. No measured shift was compared for In.", "limits": "There is no silicon channel, gate metal or fixed charge, and the layer was put at the interface by hand. The potentials have no explicit long-range electrostatics. PET-MAD's energies favour large dipoles more than r²SCAN's do, so it probably exaggerates differences between layers. The slab's free faces can set its gap. The melt's height is fixed by an assumed volume for each oxide, which the added thickness mostly repeats.", "note": "This is one small glass. Its step scatters from glass to glass by 0.6 to 1.2 V, depending on the layer, so only the mean of many is a prediction. A state's shares are as the DFT code divides it among the atoms, and another division would give other shares.", "zero_of_the_shifts": "The blank only adds HfO₂ to HfO₂, which should shift nothing, yet its vacuum step lies 0.26 ± 0.05 V from that of the stack with no layer, for an unknown cause. So the zero of these shifts is unsure by about that much, and those from the blank were mostly more negative than the measured ones.", "threshold_shift_of_all_cells_V": {"mean": -0.485, "standard_error": 0.079, "cells": 127, "mean_from_the_stack_with_no_layer": -0.219}, "r2SCAN": {"vacuum_step_hafnia_less_silica_eV": -2.155, "slab_gap_eV": 3.627, "highest_filled_state_shares": {"O": 0.96, "Si": 0.03, "Hf": 0.0, "Ca": 0.0, "In": 0.01}, "lowest_empty_state_shares": {"O": 0.57, "Si": 0.04, "Hf": 0.05, "Ca": 0.02, "In": 0.32}, "threshold_shift_V": 0.74, "largest_force_left_eV_per_angstrom": 0.088, "dopants": {"Ca": {"effective_coordination_number": 5.96, "oxygen_bond_angstrom": 2.399, "share_of_its_oxygens_on_Si": 0.31, "share_of_its_oxygens_on_Hf": 0.69}, "In": {"effective_coordination_number": 4.64, "oxygen_bond_angstrom": 2.115, "share_of_its_oxygens_on_Si": 0.52, "share_of_its_oxygens_on_Hf": 0.52}}, "Si_O_Si_bridges": 42, "oxygens_on_one_Si": 12, "O_O_bonds": 0}, "structure_from_the_learned_potentials": {"cell_angstrom": [10.5, 10.5, 29.0], "elements": "O O O O O Si Si O Si Si Si O Si Si O O O Si O Si Si O O Si Si Si O O O O O Si O O O O O O O O Si O O O Si O O O O O O O O Si O O O Si Si O Si Si Si O Si O Si O O O O O Hf O O O Hf O Hf O O O O O O O Hf O O O Hf Hf O O O O Hf O O O O O O Hf Hf O Hf O Hf O O Hf O O Hf Hf O O Hf O Hf O Hf O Hf O Hf O O Hf O Hf O O Hf O O O O O O O Hf Hf Ca O Ca In O O O O O O In In O O In O O In In", "tags": "1010110000001111001011010011000100110011101000010101110010110100101101102112222212121122122122212121111111122221112221122112111222121212212112111111111111111111111", "positions_angstrom": [[9.266, 4.801, 10.329], [6.463, 9.793, 5.393], [6.926, 6.358, 15.102], [7.145, 3.904, 5.774], [2.73, 5.402, 13.21], [9.34, 0.815, 9.159], [5.062, 9.721, 6.231], [4.737, 3.018, 6.317], [2.286, 0.317, 6.311], [1.471, 7.931, 7.58], [6.609, 5.971, 8.666], [3.157, 4.156, 8.047], [9.59, 6.029, 11.344], [5.566, 6.002, 14.294], [1.278, 8.235, 9.186], [0.314, 5.605, 12.295], [5.326, 6.929, 8.292], [5.747, 4.28, 6.509], [0.931, 0.502, 13.616], [3.699, 2.698, 7.507], [0.252, 8.696, 10.35], [2.183, 4.628, 10.788], [3.79, 0.089, 5.675], [1.618, 4.629, 12.337], [8.681, 3.822, 6.342], [6.807, 9.943, 8.66], [9.926, 10.027, 9.94], [4.944, 9.213, 12.428], [4.597, 8.189, 6.121], [6.177, 4.528, 8.06], [0.676, 4.201, 8.686], [3.816, 1.653, 10.171], [8.748, 3.639, 7.962], [8.982, 10.395, 5.454], [8.294, 6.262, 12.29], [6.685, 5.997, 10.251], [1.889, 9.407, 7.022], [8.011, 6.479, 7.946], [9.731, 2.218, 9.89], [7.708, 0.707, 9.154], [2.115, 3.849, 9.35], [4.516, 2.015, 8.726], [7.052, 9.472, 15.493], [9.978, 0.842, 7.67], [9.97, 1.032, 6.054], [5.452, 10.163, 7.77], [8.366, 7.775, 5.631], [2.316, 2.297, 9.858], [2.732, 6.909, 7.328], [2.107, 8.498, 13.962], [0.962, 0.732, 5.447], [3.847, 0.029, 10.33], [4.372, 2.296, 11.527], [0.766, 9.35, 13.433], [9.45, 2.54, 5.695], [2.49, 1.681, 7.184], [5.721, 6.319, 12.684], [7.912, 9.303, 5.972], [4.713, 9.223, 10.788], [6.177, 9.242, 10.009], [9.066, 6.73, 6.686], [6.903, 5.584, 11.783], [4.341, 6.862, 6.982], [4.889, 5.607, 6.077], [0.869, 2.037, 14.207], [9.337, 5.275, 6.004], [9.72, 3.709, 9.235], [3.822, 7.87, 10.699], [0.046, 7.358, 7.016], [4.368, 7.047, 14.681], [5.127, 4.462, 14.495], [7.828, 9.237, 7.606], [9.746, 9.454, 22.067], [1.944, 6.239, 19.112], [4.474, 4.236, 17.872], [0.359, 0.704, 21.787], [7.077, 7.704, 23.158], [5.926, 2.454, 23.597], [4.487, 2.452, 22.078], [3.118, 9.445, 23.54], [9.555, 9.567, 19.858], [0.674, 5.954, 23.603], [4.248, 8.1, 17.609], [5.927, 5.957, 23.597], [2.075, 2.178, 15.312], [9.532, 2.374, 19.929], [7.078, 4.204, 23.163], [3.117, 5.949, 23.551], [6.913, 0.73, 17.618], [0.359, 4.202, 21.79], [9.743, 2.454, 22.07], [3.337, 7.694, 19.458], [3.081, 0.702, 21.592], [5.606, 4.202, 21.781], [3.118, 2.444, 23.556], [10.089, 2.282, 15.208], [9.745, 5.954, 22.066], [3.95, 2.468, 19.819], [0.674, 2.451, 23.607], [7.394, 5.73, 18.724], [7.055, 3.284, 16.678], [7.002, 2.585, 19.422], [4.18, 9.822, 15.459], [5.589, 2.509, 17.81], [2.966, 8.034, 15.873], [9.91, 8.905, 14.182], [0.439, 9.689, 18.215], [5.608, 7.7, 21.772], [4.489, 5.95, 22.077], [3.084, 7.69, 21.591], [8.365, 2.458, 23.535], [8.434, 7.644, 19.264], [7.069, 9.361, 19.349], [4.36, 9.433, 20.024], [1.826, 7.699, 23.176], [1.824, 4.199, 23.183], [8.334, 4.204, 21.578], [1.72, 9.48, 16.576], [6.12, 9.341, 17.542], [8.334, 0.708, 21.578], [7.075, 0.705, 23.16], [7.607, 7.951, 17.394], [3.177, 0.531, 19.546], [8.365, 9.455, 23.528], [3.166, 4.423, 19.318], [1.687, 4.016, 17.845], [8.177, 0.766, 19.367], [3.082, 4.192, 21.599], [0.675, 9.452, 23.604], [4.491, 9.45, 22.069], [6.502, 1.433, 13.947], [1.826, 0.7, 23.178], [9.588, 0.715, 17.75], [0.362, 7.705, 21.782], [8.403, 4.135, 19.521], [5.926, 9.454, 23.59], [8.366, 5.958, 23.53], [1.917, 9.321, 19.469], [8.336, 7.702, 21.575], [1.799, 1.095, 18.075], [4.331, 5.992, 19.98], [5.604, 0.704, 21.776], [0.472, 5.87, 17.667], [3.144, 0.772, 16.359], [8.001, 1.377, 15.648], [9.585, 5.933, 19.936], [3.254, 4.24, 15.819], [3.412, 7.311, 12.602], [9.504, 6.191, 16.141], [6.937, 4.03, 12.053], [1.176, 3.193, 13.058], [4.475, 2.201, 16.131], [1.932, 6.398, 16.362], [9.792, 7.406, 10.54], [0.266, 2.491, 17.365], [5.553, 2.962, 13.021], [0.885, 9.013, 11.824], [4.434, 0.493, 17.982], [5.703, 10.091, 14.037], [9.58, 4.186, 17.808], [10.205, 7.81, 18.094], [7.74, 5.198, 16.676], [8.543, 7.899, 15.376]]}, "structure_after_r2SCAN": {"cell_angstrom": [10.5, 10.5, 29.0], "elements": "O O O O O Si Si O Si Si Si O Si Si O O O Si O Si Si O O Si Si Si O O O O O Si O O O O O O O O Si O O O Si O O O O O O O O Si O O O Si Si O Si Si Si O Si O Si O O O O O Hf O O O Hf O Hf O O O O O O O Hf O O O Hf Hf O O O O Hf O O O O O O Hf Hf O Hf O Hf O O Hf O O Hf Hf O O Hf O Hf O Hf O Hf O Hf O O Hf O Hf O O Hf O O O O O O O Hf Hf Ca O Ca In O O O O O O In In O O In O O In In", "tags": "1010110000001111001011010011000100110011101000010101110010110100101101102112222212121122122122212121111111122221112221122112111222121212212112111111111111111111111", "positions_angstrom": [[9.345, 4.826, 10.333], [6.463, 9.793, 5.393], [7.194, 6.536, 14.937], [7.145, 3.904, 5.774], [2.911, 5.395, 13.142], [9.312, 0.835, 9.143], [5.062, 9.721, 6.231], [4.737, 3.018, 6.317], [2.286, 0.317, 6.311], [1.471, 7.931, 7.58], [6.609, 5.971, 8.666], [3.157, 4.156, 8.047], [9.704, 6.057, 11.326], [5.832, 6.127, 14.171], [1.279, 8.248, 9.166], [0.489, 5.713, 12.232], [5.326, 6.929, 8.292], [5.747, 4.28, 6.509], [1.314, 0.604, 13.476], [3.699, 2.698, 7.507], [0.262, 8.746, 10.307], [2.312, 4.766, 10.678], [3.79, 0.089, 5.675], [1.774, 4.714, 12.222], [8.681, 3.822, 6.342], [6.807, 9.943, 8.66], [9.877, 10.034, 9.907], [5.018, 9.152, 12.332], [4.597, 8.189, 6.121], [6.177, 4.528, 8.06], [0.676, 4.201, 8.686], [3.838, 1.692, 10.189], [8.748, 3.639, 7.962], [8.982, 10.395, 5.454], [8.426, 6.206, 12.308], [6.808, 6.082, 10.217], [1.889, 9.407, 7.022], [8.011, 6.479, 7.946], [9.719, 2.225, 9.889], [7.681, 0.739, 9.128], [2.133, 3.881, 9.325], [4.516, 2.015, 8.726], [7.24, 9.582, 15.307], [9.978, 0.842, 7.67], [9.97, 1.032, 6.054], [5.452, 10.163, 7.77], [8.366, 7.775, 5.631], [2.337, 2.354, 9.898], [2.732, 6.909, 7.328], [2.264, 8.518, 13.77], [0.962, 0.732, 5.447], [3.88, 0.067, 10.331], [4.412, 2.327, 11.546], [0.994, 9.481, 13.291], [9.45, 2.54, 5.695], [2.49, 1.681, 7.184], [5.884, 6.395, 12.558], [7.912, 9.303, 5.972], [4.73, 9.233, 10.708], [6.216, 9.234, 9.993], [9.066, 6.73, 6.686], [7.041, 5.588, 11.705], [4.341, 6.862, 6.982], [4.889, 5.607, 6.077], [1.128, 2.148, 14.0], [9.337, 5.275, 6.004], [9.726, 3.712, 9.23], [3.833, 7.897, 10.565], [0.046, 7.358, 7.016], [4.592, 7.112, 14.538], [5.444, 4.587, 14.383], [7.828, 9.237, 7.606], [10.317, 9.662, 21.7], [2.422, 6.44, 18.817], [4.886, 4.442, 17.494], [0.929, 0.913, 21.421], [7.648, 7.912, 22.791], [6.497, 2.662, 23.23], [5.057, 2.66, 21.711], [3.689, 9.654, 23.173], [10.058, 9.774, 19.566], [1.244, 6.163, 23.236], [4.62, 8.311, 17.275], [6.497, 6.166, 23.23], [2.331, 2.424, 15.092], [10.062, 2.585, 19.562], [7.649, 4.413, 22.796], [3.687, 6.157, 23.184], [7.288, 0.9, 17.359], [0.93, 4.411, 21.424], [10.314, 2.663, 21.703], [3.794, 7.88, 19.121], [3.652, 0.911, 21.225], [6.177, 4.41, 21.415], [3.688, 2.653, 23.189], [10.357, 2.374, 14.982], [10.315, 6.163, 21.699], [4.486, 2.655, 19.425], [1.245, 2.66, 23.24], [7.867, 5.908, 18.424], [7.438, 3.387, 16.307], [7.475, 2.786, 19.063], [4.324, 10.014, 15.012], [5.962, 2.683, 17.426], [3.248, 8.224, 15.62], [10.112, 9.198, 14.079], [0.875, 9.902, 17.947], [6.178, 7.909, 21.405], [5.06, 6.159, 21.71], [3.654, 7.898, 21.225], [8.936, 2.666, 23.168], [8.909, 7.842, 18.956], [7.578, 9.584, 19.129], [4.909, 9.639, 19.623], [2.397, 7.908, 22.81], [2.395, 4.408, 22.816], [8.905, 4.412, 21.211], [2.05, 9.708, 16.287], [6.481, 9.537, 17.389], [8.904, 0.917, 21.211], [7.646, 0.913, 22.794], [7.989, 8.172, 17.184], [3.652, 0.72, 19.187], [8.936, 9.663, 23.161], [3.643, 4.636, 18.979], [2.072, 4.209, 17.62], [8.62, 0.96, 19.045], [3.652, 4.4, 21.232], [1.246, 9.66, 23.238], [5.062, 9.659, 21.702], [6.835, 1.45, 13.655], [2.397, 0.908, 22.812], [9.98, 0.868, 17.443], [0.933, 7.913, 21.416], [8.842, 4.307, 19.181], [6.497, 9.662, 23.224], [8.937, 6.166, 23.163], [2.409, 9.521, 19.159], [8.907, 7.91, 21.209], [2.206, 1.298, 17.811], [4.843, 6.199, 19.616], [6.175, 0.912, 21.409], [0.827, 6.047, 17.455], [3.465, 0.968, 16.003], [8.343, 1.405, 15.334], [10.141, 6.112, 19.538], [3.484, 4.499, 15.521], [3.591, 7.285, 12.474], [9.848, 6.385, 15.906], [6.998, 4.028, 11.88], [1.319, 3.249, 12.806], [4.825, 2.374, 15.753], [2.251, 6.582, 16.134], [9.813, 7.464, 10.569], [0.654, 2.658, 17.103], [5.697, 2.986, 12.984], [0.984, 9.14, 11.702], [4.81, 0.647, 17.56], [5.978, 10.143, 13.76], [9.962, 4.337, 17.446], [10.64, 8.032, 17.79], [8.139, 5.286, 16.352], [8.808, 8.066, 15.189]]}, "run_times": ["melt and quench of 2 cells with the learned potential PET-MAD, 64 runs (163 atoms): 2,152 to 5,158 s each on 4 vCPUs (AMD EPYC, Intel Xeon).", "r²SCAN relaxation, 127 runs (163 atoms): 127 to 1,056 s each on 16 vCPUs (AMD EPYC, Intel Xeon).", "HSE06 single point, 4 runs (163 atoms): 449 to 488 s each on 16 vCPUs (AMD EPYC)."]}